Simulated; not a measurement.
{"step": "Ru(dmbd)(CO)3* + O* → Ru(CO)3* + CH3C(CH2)C(CH2)(CH3)O*", "abbreviations": {"dmbd": "2,3-dimethylbutadiene, C6H10"}, "face": "Ru(0001)", "about": "Part of a network of reactions for the thermal atomic layer deposition of Ru on itself. The slab was cut from the crystal at rev-vdW-DF2's lattice (a = 2.711, c = 4.276 Å), and is 6.4 Å thick, with its lowest 50% of atoms held. In rev-vdW-DF2's tests of this slab with Cl, CO and an adatom, a finer k-mesh than the energies' moved an energy of adsorption by up to 0.01 eV (0.5%), a wider cell (where the site was the same) by 0.01 eV (0.6%), and more held layers by 0.07 eV (3.3%), where the percentages are of those energies' mean size.", "method": "Plane-wave PAW DFT in our DFT code. rev-vdW-DF2 made the structures and vibrations, from starts that learned potentials proposed, and r²SCAN+rVV10, optB88-vdW and RPBE are single points on those structures. optB88-vdW is close kin to rev-vdW-DF2, so their agreement shows little, and RPBE has no dispersion, so it binds large fragments too weakly. A star marks what is adsorbed. Each fragment is alone in its cell on a clean face, where a film that grows is crowded and rough. Energies are electronic, with no zero-point energy unless they say so. The slab is Ru100, with its lowest 50 atoms held, in a cell of 1.59 nm² by 25 Å, with a dipole correction. Its k-mesh is 2×2 shifted for structures and 3×3 shifted for energies, which are extrapolated from a Gaussian smearing of 0.2 eV. Each energy had a search for lower electronic states. rev-vdW-DF2's also tested for a magnet, and the other methods have spin only where it found one. Wavenumbers are with the slab held still, so by the reduced mass the stretch of a bond to one of its atoms is too low, by up to about half where that atom is much the lighter. Reactants and products are each at their lowest found, and apart, from runs that aren't among those timed here. For a metal complex that any cycle doses, a whole silane, H2, O2, O3 and N2O, that is only among the forms in which it lands from the gas. Atoms count as bonded within 1.22 times the sum of their covalent radii plus 0.1 Å, and hollows of different stacking aren't told apart.", "search": "The learned potential PET-MAD began 64 scans, and refined the lowest. Another learned potential climbed from 32 copies of the lowest tops. DFT tried 1 of the lowest paths, and a lower one may exist. Moves between sites and conformers are taken to be faster than the step. One calculator jumped between all these structures, which is the likely cause of any warning on its trajectory's energy.", "known_errors": ["Against 15 barriers of small molecules on Ru, Rh, Ir and NiAl, derived from measurements (three are those of functionals that match molecular beams, one of them RPBE), the mean absolute error was 0.41 eV (46% of the mean size) in rev-vdW-DF2, 0.50 (55%) in r²SCAN+rVV10, 0.35 (39%) in optB88-vdW and 0.16 (18%) in RPBE. On average rev-vdW-DF2 put the 7 from the gas 0.56 eV (77%) too low, the 5 splittings on the surface 0.29 eV (31%) too low and the 3 recombinations 0.28 eV (22%) too high. In rev-vdW-DF2, 29 differences between them of over 0.2 eV (0.87 on average) were 58% off, and 86% had the right sign. So rev-vdW-DF2 missed our pass mark (0.2 eV and 25%, with differences under 50% off and 85% right in sign). RPBE met it. Trends between faces are barely tested. No measured case had a halogen, a precursor or a large ligand, or was on Mo or a silicide.", "In all 26 whole reactions that were checked against tabulated enthalpies (of metal halides, carbonyls and RuO₄), all four methods put the way from the gaseous precursor to the film too far uphill, by a mean 1.6 to 1.9 eV a molecule (47% to 57% of the mean size). Their spread doesn't show this error, and how it's shared among the steps is unknown.", "A random 162 steps were searched again on PET-MAD alone, about three times as hard and from another seed. In rev-vdW-DF2 its top was over 0.1 eV lower (about 14% of a typical barrier) in 24, and that much higher in 11. Only 10 of the lower ones were converged saddles that lead to the products, and those were at most 0.5 eV lower.", "As a test of the program alone, VASP made r²SCAN+rVV10 single points on the same structures for 1099 steps of smaller fragments without spin. Its barriers differed from our DFT code's by a mean 0.004 eV (0.6% of their mean size), and by at most 0.03."], "outcome": "On the lowest proposed path DFT couldn't converge this step's saddle, so the barrier is only an estimate, which may be too high or too low. The top is no stationary point: DFT relaxed it with its reacting coordinates held where PET-MAD's path was highest, and with springs on any other bond within the adsorbate that was about to part. Its distances from the slab were held too, as a first relaxation slid away from that point or was otherwise unsound. ", "reaction_energy_eV": {"rev-vdW-DF2": 0.79, "r²SCAN+rVV10": 0.83, "optB88-vdW": 0.88, "RPBE": 0.66, "range": "0.22 eV, 28% of their mean size (0.09 eV without RPBE)", "signs": "agree"}, "in_rev-vdW-DF2": {"apart": {"Ru(dmbd)(CO)3*": "Ru to 3 Ru; C to 1 Ru (×2); C to 3 Ru; C to 2 Ru; O to 1 Ru", "O*": "O to 3 Ru", "Ru(CO)3*": "Ru to 3 Ru; C to 3 Ru; C to 1 Ru (×2)", "CH3C(CH2)C(CH2)(CH3)O*": "C to 2 Ru; C to 1 Ru (×2); O to 1 Ru"}, "at_the_top": {"bonds_to_the_slab_Å": {"Ru1–Ru(s)": [2.48, 2.61, 2.74], "C2–Ru(s)": [2.16], "C5–Ru(s)": [2.2], "C10–Ru(s)": [2.12], "C11–Ru(s)": [2.21, 2.33], "C18–Ru(s)": [2.01], "C20–Ru(s)": [1.95], "C22–Ru(s)": [2.02], "O24–Ru(s)": [1.94, 1.97, 2.04]}, "own_bonds_Å": {"C2–C5": 1.42, "C5–C6": 1.53, "C5–C10": 1.51, "C10–C11": 1.49, "C10–C14": 1.53, "Ru1–C18": 2.07, "C18–O19": 1.19, "Ru1–C20": 2.12, "C20–O21": 1.19, "Ru1–C22": 2.0, "C22–O23": 1.2}, "bader_charge_e": -2.11, "bader_charges_e": {"Ru1": 0.41, "C2": -0.19, "C5": -0.08, "C6": 0.02, "C10": -0.04, "C11": -0.3, "C14": 0.04, "C18": 0.66, "O19": -1.09, "C20": 0.65, "O21": -1.09, "C22": 0.61, "O23": -1.08, "O24": -0.84}, "work_function_eV": {"clean": 5.29, "with_it": 5.0}, "d_band_centre_of_the_bonded_atoms_when_clean_eV": -1.46, "largest_move_of_a_slab_atom_Å": 0.26, "wavenumbers_cm-1": "20i 29 55 62 78 89 109 127 134 135 166 169 187 197 205 213 233 265 287 289 305 319 324 338 348 363 380 389 405 418 434 447 482 500 535 554 619 709 724 860 912 942 949 967 989 1013 1023 1088 1152 1203 1297 1312 1343 1353 1416 1419 1428 1432 1443 1679 1713 1736 2744 2806 2832 2908 2914 2967 2981 3015 3046 3051"}}, "notes": ["Whatever has over nine atoms other than H is in a wider cell than the rest. Each energy is taken against its own cell's clean slab."], "notes_on_the_results": {"doubts": ["Ru(dmbd)(CO)3* has a ligand that touches its Ru only by another atom than the usual C, which is 2.70 Å away.", "Ru(CO)3* has a ligand that touches its Ru only by another atom than the usual C, which is 2.60 Å away."]}, "run_times": ["a search for a fragment's poses with the learned potential PET-MAD (123 atoms): 978 s on 16 vCPUs (AMD EPYC).", "a search for a step's saddles with the learned potential PET-MAD (124 atoms): 6,577 s on 16 vCPUs (AMD EPYC).", "rev-vdW-DF2 search for a saddle and its ends in our DFT code, with the learned potential PET-MAD choosing the steps (124 atoms): 18,304 s on 16 vCPUs (AMD EPYC).", "rev-vdW-DF2 relaxation of a slab in our DFT code (100 atoms): 82 s on 16 vCPUs (AMD EPYC).", "rev-vdW-DF2 single point on a slab in our DFT code, with a search for lower electronic states, 3 runs (100 to 124 atoms): 47 to 1,290 s each on 16 vCPUs (AMD EPYC).", "r²SCAN+rVV10 single point on a slab in our DFT code, with a search for lower electronic states, 2 runs (100 to 124 atoms): 266 to 574 s each on 16 vCPUs (AMD EPYC).", "optB88-vdW single point on a slab in our DFT code, with a search for lower electronic states, 2 runs (100 to 124 atoms): 78 to 261 s each on 16 vCPUs (AMD EPYC, Intel Xeon).", "RPBE single point on a slab in our DFT code, with a search for lower electronic states, 2 runs (100 to 124 atoms): 54 to 137 s each on 16 vCPUs (AMD EPYC).", "searches for saddles and their ends with a learned potential, and not DFT (124 atoms): 12 s on one shared H100.", "rev-vdW-DF2 relaxation of a held top in our DFT code, with the learned potential PET-MAD choosing the steps (124 atoms): 399 s on 16 vCPUs (AMD EPYC).", "rev-vdW-DF2 force constants of an adsorbate by finite differences in our DFT code, 4 runs (124 atoms): 1,733 to 1,841 s each on 16 vCPUs (AMD EPYC)."]}